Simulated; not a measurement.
{"property": "XPS core-level shifts at a defect", "host": "wurtzite GaN", "formula": "GaN", "space_group": "P6_3mc", "defect": "In on a site of Ga next to Li on a site of Ga", "symbol": "In_Ga–Li_Ga(-2)", "charge": -2, "series": ["Core-level shifts of In in wurtzite GaN", "Core-level shifts of Li in wurtzite GaN", "Core-level shifts of the host's atoms around a guest on a site of Ga next to Li on a site of Ga in wurtzite GaN"], "method": "Every value is calculated by DFT, and not measured, in the plane-wave PAW program VASP 6.6.1. The cell has 156 sites, on a lattice from r²SCAN in our DFT code, with one mean-value k-point, a cutoff of 410 eV, a finer grid for the density than usual and the PAW files Ga_d_GW, In_d, Li_GW and N. The start is the lowest state of this charge in an earlier search of many sites, shapes and spins, in r²SCAN and HSE06. Its relaxation is in the meta-GGA r²SCAN, as a closed shell. That state's bonds, charges and core levels are used to choose at most three atoms, within 5.5 Å of the defect. On that structure, r²SCAN, the screened hybrid HSE06 and the GGA PBEsol give each one's binding energy as the difference of two total energies (ΔSCF), without and with a whole core hole. Its electron leaves the cell, the valence electrons relax, and the atoms and the other core electrons are held. The hole has no spin, and there is no spin–orbit coupling. Such an energy holds a constant of the PAW file, so only its shift is given, from a reference in the same supercell. Our own code aligns each cell with the perfect one by its far atoms' core levels, and takes out the potential of a charged defect's images, as Kumagai and Oba's point charges (Phys. Rev. B 89, 195205) in the crystal's calculated static permittivity. Bader charges are from critic2, with the smooth valence density summed in the whole density's basins, so they can differ from all-electron ones. The warm-ups start from neutral atoms' density, which in a charged cell draws a harmless warning from VASP's mixer (BRMIX).", "definitions": "A positive shift is to a higher binding energy. It's that between two peaks of one sample, with one Fermi level, in the limit of few defects. A defect that moves the Fermi level also moves all the peaks together, which isn't counted. A charged defect's own potential is counted, with no screening by free carriers or by a nearby defect of the other sign. The initial-state part is from the Kohn–Sham core level in the ground state, and the screening part is the rest, which is negative where the electrons screen the hole better than at the reference. The final state is the one that an SCF with a closed shell reached, and there are no satellites, widths or intensities. Few atoms lie beside a dilute defect, so a shift doesn't show that its peak could be seen. A small v is a vacancy.", "lab_check": "This method missed its lab check, whose mark was a mean miss of 25%. On 36 shifts of a host's atom with one or two known bonds changed, r²SCAN's mean miss was 0.63 eV, or 56% of the measured shifts' mean size (59% in HSE06 and 52% in PBEsol). Of the 34 that were measured at 0.3 eV or more, it gave 33 the right sign and 1 almost no shift, but it gave the smaller shift of Si–H in silicon the wrong sign. All are lines of O, C, Si, Ge or As, so no metal's line was checked, and none was measured at a lone defect in a bulk crystal. They are of the same bond at a surface, at an interface or in a film, where its strain, screening and charge differ. Our shift was too large in 13 of the 14 where our defect was charged (mostly O–H), and too small in 15 of the 22 where it was neutral. On 6 shifts between two forms of a guest, mostly in heavily doped or implanted samples, r²SCAN's mean miss was 2.55 eV (89%), with every sign right. Most of that miss is from two shifts in SiO₂ between forms of opposite charge, which it made about 2.5 times too large.", "known_error": "In our tests in r²SCAN, a cell about twice as large moved 35 shifts at 16 charged defects by a mean 0.02 eV (1.5% of their mean size) and at most 0.08, and 12 shifts at 6 neutral ones by a mean 0.04 eV (6%) and at most 0.15, at a deep defect in silicon. A cutoff of 600 eV with harder PAW files for the light elements moved 20 shifts by a mean 0.01 eV (0.7%). Like atoms' core levels in the perfect cells differ by up to 0.04 eV, and mostly by under 0.01, so a shift of under 0.1 eV means little. Searching 61 defects again, with three times the random moves, found a lower state at 7 of their 183 stable charges (4%).", "lines": [{"line": "In 3d", "atom": "In1", "which": "the defect's own In", "neighbours_in_r²SCAN": "4 N at 2.06 to 2.14 Å", "Bader_charge_in_r²SCAN_e": 1.53, "against": "the line of In_Ga(0) in the same crystal", "shift_eV": {"r²SCAN": -0.93, "HSE06": -0.95, "PBEsol": -0.91}, "agreement_between_methods": "The three methods agree on the sign. They span 0.04 eV, or 4% of their mean size.", "parts_in_r²SCAN_eV": {"initial_state": -0.93, "screening": 0.0}, "alignment_and_images_included_in_r²SCAN_eV": -0.74, "reference_sites_in_r²SCAN": [{"neighbours": "4 N at 2.10 to 2.11 Å", "Bader_charge_e": 1.55}]}, {"line": "Li 1s", "atom": "Li2", "which": "the defect's own Li", "neighbours_in_r²SCAN": "4 N at 2.00 to 2.04 Å", "Bader_charge_in_r²SCAN_e": 0.83, "against": "the line of Li_Ga(-2) in the same crystal", "shift_eV": {"r²SCAN": -0.05, "HSE06": -0.05, "PBEsol": -0.04}, "agreement_between_methods": "The three methods agree that it's within 0.1 eV of zero. They span 0.01 eV.", "parts_in_r²SCAN_eV": {"initial_state": -0.02, "screening": -0.03}, "alignment_and_images_included_in_r²SCAN_eV": 0.08, "reference_sites_in_r²SCAN": [{"neighbours": "4 N at 2.03 to 2.04 Å", "Bader_charge_e": 0.83}]}, {"line": "N 1s", "atom": "N3", "which": "the N whose bonds the defect changes most, or one of several such, which is on or near a site of its own, 2.0 Å from the nearest part of the defect", "neighbours_in_r²SCAN": "2 Ga at 1.87 Å, 1 Li at 2.00 Å and 1 In at 2.06 Å", "Bader_charge_in_r²SCAN_e": -1.62, "against": "the line of N in the perfect crystal", "shift_eV": {"r²SCAN": -1.91, "HSE06": -1.95, "PBEsol": -1.85}, "agreement_between_methods": "The three methods agree on the sign. They span 0.10 eV, or 5% of their mean size.", "parts_in_r²SCAN_eV": {"initial_state": -1.91, "screening": 0.0}, "alignment_and_images_included_in_r²SCAN_eV": -0.67, "reference_sites_in_r²SCAN": [{"neighbours": "4 Ga at 1.95 Å", "Bader_charge_e": -1.61}]}], "structure_in_r²SCAN": {"shape": "One In lies on a 4-fold site of Ga, with 4 N at 2.06 to 2.14 Å. One Li lies on a 4-fold site of Ga, with 4 N at 2.00 to 2.04 Å. Those two atoms are 3.14 Å apart.", "largest_force_eV_per_Å": 0.02, "triplet_above_the_closed_shell_at_this_structure_and_k_point_eV": 2.89, "nearest_and_most_shifted_atoms": {"columns": "atom, x, y and z (Å from the defect's middle), Bader charge (e), and initial-state shift (eV; Ga 2p, In 3d, Li 1s and N 1s) from its own site in the perfect crystal, or for one of the defect's own atoms from its reference", "rows": ["In1 -0.788 0.454 -1.282 +1.53 -0.93", "Li2 0.788 -0.453 1.282 +0.83 -0.02", "N3 -0.886 0.509 0.772 -1.62 -1.91", "N4 0.775 -0.447 3.301 -1.65 -1.85", "N5 2.433 0.514 0.573 -1.65 -1.79", "N6 0.768 -2.362 0.571 -1.65 -1.80", "N7 0.915 -0.525 -2.053 -1.60 -0.93", "N8 -2.532 -0.515 -2.044 -1.61 -0.80", "N9 -0.817 2.451 -2.041 -1.61 -0.81", "Ga10 2.334 0.460 3.816 +1.61 -0.92", "Ga11 0.764 -2.252 3.815 +1.61 -0.93", "Ga12 -0.796 0.458 3.799 +1.62 -0.94", "Ga13 2.330 -3.178 1.229 +1.61 -0.91", "Ga14 3.922 -0.429 1.231 +1.60 -0.90", "Ga15 2.355 2.273 1.230 +1.61 -0.93", "Ga16 -0.797 -3.170 1.227 +1.61 -0.93", "Ga17 -0.825 2.306 1.275 +1.60 -0.99", "Ga18 -2.414 -0.438 1.276 +1.60 -0.98", "Ga19 0.800 -2.313 -1.313 +1.60 -0.98", "Ga20 2.407 0.466 -1.313 +1.60 -0.98"]}, "references": {"In_Ga(0)": "One In lies on a 4-fold site of Ga, with 4 N at 2.10 to 2.11 Å.", "Li_Ga(-2)": "One Li lies on a 4-fold site of Ga, with 4 N at 2.03 to 2.04 Å."}, "primitive_cell_Å": ["3.1839 0.0000 0.0000", "-1.5920 2.7574 0.0000", "0.0000 0.0000 5.1846"], "supercell_matrix": [[3, -1, 1], [-2, -3, 2], [1, -2, -2]], "nearest_image_Å": 12.6}, "run_times": ["r²SCAN relaxation in VASP, with core levels and a triplet's single point, 3 runs (156 atoms): 978 to 1,741 s each on 16 vCPUs (AMD EPYC, Intel Xeon).", "r²SCAN relaxation of the perfect cell in VASP, with core levels (156 atoms): 701 s on 16 vCPUs (AMD EPYC).", "r²SCAN single point in VASP, and its Bader charges in critic2, 4 runs (156 atoms): 422 to 696 s each on 16 vCPUs (AMD EPYC, Intel Xeon).", "r²SCAN single points without a core hole and with each, in VASP, from a semilocal warm-up, 4 runs (156 atoms): 970 to 2,154 s each on 16 vCPUs (AMD EPYC, Intel Xeon).", "HSE06 single point without a core hole, in VASP, from a semilocal warm-up, 4 runs (156 atoms): 2,561 to 3,034 s each on 16 vCPUs (AMD EPYC, Intel Xeon).", "HSE06 single point with a core hole, in VASP, from a semilocal warm-up, 6 runs (156 atoms): 1,786 to 3,708 s each on 16 vCPUs (AMD EPYC, Intel Xeon).", "PBEsol single points without a core hole and with each, in VASP, from a semilocal warm-up, 4 runs (156 atoms): 486 to 1,371 s each on 16 vCPUs (AMD EPYC).", "PBEsol single point without a core hole, in VASP, from a semilocal warm-up (156 atoms): 181 s on 16 vCPUs (Intel Xeon)."]}